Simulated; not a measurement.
{"formula": "MnPd2O6", "space_group": "Pnnm", "property": "Bader charges", "method": {"name": "r²SCAN, with Bader's analysis of the density", "program": "our DFT code", "known_error": "In our tests on over 100 crystals, our DFT code's and VASP's mean charges of an element differed by 0.01 e in the median, and by about 0.3 e at most, in perchlorates, where our DFT code's match a calculation with all the electrons."}, "notes": ["A Bader charge is not an oxidation state: in a salt it's usually smaller, and in an alloy it also counts how the atoms share the space.", "Our own script averages the atoms' charges, and gives any maximum of the density on a bond between two like atoms of a non-metal or metalloid to those atoms.", "The remaining notes are on the crystal's structure and ground state.", "r²SCAN can choose the wrong magnetic order, or give one to a crystal that really has none."], "caution": "The crystal's structure or ground state is in some doubt; see the notes after the results.", "values": {"mean_charges_e": {"Mn": 2.01, "Pd": 1.59, "O": -0.87}, "mean_basin_volumes_Å3": {"Mn": 6.7, "Pd": 10.7, "O": 10.3}}, "structure": {"cell": {"a": 4.383, "b": 4.546, "c": 9.039}, "sites": [["Mn", "2a", 0, 0, 0], ["Pd", "4e", 0, 0, 0.333], ["O", "4g", 0.26, 0.3357, 0], ["O", "8h", 0.2276, 0.8468, 0.1595]], "relaxed_in": "r²SCAN", "starting_structure": "a calculated one from the Alexandria database"}, "ground_state": {"method": "r²SCAN", "program": "our DFT code", "energy_above_hull_meV_per_atom": 22, "magnetic_order": "antiferromagnetic"}, "notes_on_the_results": {"notes": ["The remaining notes are on the crystal's structure and ground state.", "The crystal's relaxation began in space group P4_2/mnm with 18 atoms in the primitive cell, and didn't keep that symmetry.", "Without a U, the gap in r²SCAN of a compound with moments on an open d shell can be several times too narrow."]}, "run_times": {"this_property": ["Our DFT code, r²SCAN single point with Bader charges (36 atoms, 256 k-points, spin-polarised): 3.6 min on 16 vCPUs (Intel Xeon)."]}}